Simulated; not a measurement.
{"formula": "WRhPt2", "space_group": "I-4m2", "property": "electric field gradients and quadrupole couplings", "method": {"name": "r²SCAN", "program": "dft", "known_error": "These runs use's own PAW data, which differ from the ground state's."}, "notes": ["The gradients are for atoms at rest. Vzz is the tensor's principal value of largest size. A site's number counts its element's sites in the structure's order.", "Spin–orbit coupling is left out, which can move the gradients at and beside W and Pt. In our tests it moved some heavy elements' by next to nothing, and Bi's in Bi₂Se₃ by over half."], "caution": "Some of these results are doubtful; see the notes after them.", "structure": {"cell": {"a": 3.898, "c": 7.808}, "sites": [["W", "2a", 0, 0, 0], ["Rh", "2c", 0, 0.5, 0.25], ["Pt", "2b", 0, 0, 0.5], ["Pt", "2d", 0, 0.5, 0.75]], "relaxed_in": "r²SCAN", "starting_structure": "a calculated one from the Alexandria database"}, "values": {"sites": {"W": {"Vzz_1e21_V_per_m2": 1.78, "asymmetry": 0.0}, "Rh": {"Vzz_1e21_V_per_m2": -1.59, "asymmetry": 0.0}, "Pt1": {"Vzz_1e21_V_per_m2": -8.26, "asymmetry": 0.0, "Vzz_axis": "along c"}, "Pt2": {"Vzz_1e21_V_per_m2": -2.44, "asymmetry": 0.0, "Vzz_axis": "along c"}}}, "ground_state": {"method": "r²SCAN", "program": "dft", "energy_above_hull_meV_per_atom": 27, "magnetic_order": "none"}, "notes_on_the_results": {"notes": ["By Löwdin's projections in the DFT code, Pt1's d orbitals hold 8.92 electrons, and dxy + dx²−y² − (dxz + dyz)/2 − dz² is −0.10, with z along the axis of Vzz; Pt2's d orbitals hold 8.84 electrons, and dxy + dx²−y² − (dxz + dyz)/2 − dz² is +0.01, with z along the axis of Vzz. These counts move charge from anions to cations, so they compare only between sites with like neighbours, and to about 0.03 electron. A positive imbalance makes Vzz more positive, but uneven p orbitals, which aren't counted, often outweigh it.", "The gradient at Pt1 and Pt2 is what is left of large parts that cancel.", "At W and Rh, a coarser mesh of k-points may change the gradient by up to a quarter, or by 0.04 × 10²¹ V/m² where it is small.", "We haven't compared a gradient at W, Pt1 and Pt2 with measurement, so the known error doesn't cover it.", "The remaining notes are on the crystal's structure and ground state.", "Another structure of this formula, one from Alexandria in space group Pmmn, lies 27 meV per atom below the crystal."]}, "run_times": {"this_property": ["r²SCAN single point with electric field gradients (4 atoms, 16,000 k-points): 72 s on 4 vCPUs (Intel Xeon).", "r²SCAN single point with electric field gradients on a coarser k-mesh as a check (4 atoms, 6,615 k-points): 65 s on 4 vCPUs (Intel Xeon).", "r²SCAN single point (4 atoms, 3,456 k-points): 54 s on 4 vCPUs (Intel Xeon).", "Together these used 13 vCPU-minutes."]}}